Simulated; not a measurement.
{"formula": "Ti3Ni2In3", "space_group": "P-62m", "property": "orbital make-up of the electronic states", "method": {"name": "r²SCAN, with Löwdin's projections of the states", "program": "our DFT code", "known_error": "In our tests on 61 crystals, our DFT code and VASP agreed within 0.05 eV on a centre and 1 point on a share nine times in ten, but another choice of orbitals often changes a share by 10 to 60% of itself, and typically moves a centre by 0.1 eV, or by 0.3 for an early metal's d and 0.7 for a metal's p."}, "notes": ["Our DFT code projects the states on free atoms' orbitals, made orthogonal by Löwdin's method, and our own script averages over energy, so counts and shares are approximate.", "A shell's centre is the mean energy of the middle 80% of its filled states, over all its element's atoms, and its marks are the means around their 10% and 90% points. Its count includes its share of the bonds, so a formally empty shell has one too.", "Energies are from the Fermi level, and states are counted down to −12 eV, or −17 for Ti 3d, In 5s and In 5p. A shell may have gaps between its marks, so its centre is a mean and needn't be a level. Weight in a distant band can pull a mark far out, and the centre too.", "Densities of states are of both spins, and are converged to about 5%, except beside narrow peaks and in dips. Those at the Fermi level are averaged over about 0.1 eV, so beside a steep edge they take in its tail.", "The rest of the states lies in shells that aren't named, such as most elements' outer s, or in no orbital, as between the atoms. Most metals' empty p shells aren't projected on, so their neighbours' counts and shares take in part of that weight.", "These states are calculated without spin–orbit coupling, which would split In 5p."], "caution": "The crystal's structure or ground state is in some doubt; see the notes after the results.", "structure": {"cell": {"a": 7.125, "c": 3.041}, "sites": [["Ti", "3f", 0.4165, 0, 0], ["Ni", "2d", "1/3", "2/3", 0.5], ["In", "3g", 0.7584, 0, 0.5]], "relaxed_in": "r²SCAN", "starting_structure": "a calculated one from the Alexandria database"}, "values": {"filled_shells": {"Ti 3d": {"electrons_per_atom": 2.9, "centre_eV": -1.68, "lower_mark_eV": -4.1, "upper_mark_eV": -0.2}, "Ni 3d": {"electrons_per_atom": 8.8, "centre_eV": -2.23, "lower_mark_eV": -3.2, "upper_mark_eV": -1.2}, "In 5s": {"electrons_per_atom": 1.1, "centre_eV": -6.26, "lower_mark_eV": -9.0, "upper_mark_eV": -2.4}, "In 5p": {"electrons_per_atom": 2.5, "centre_eV": -3.18, "lower_mark_eV": -7.1, "upper_mark_eV": -0.7}}, "states_at_the_fermi_level_per_eV_per_atom": 0.65, "mean_states_per_eV_per_atom_in_ranges_from_the_fermi_level": {"−1.5 to 0 eV": 0.79, "−0.3 to 0 eV": 0.88, "0 to 0.3 eV": 0.41, "0 to 1.5 eV": 0.94}, "shares_at_the_fermi_level_percent": {"Ti 3d": 60, "Ni 3d": 23, "In 5p": 10, "In 5s": 1, "the rest": 7}, "states_at_the_fermi_level_per_eV_per_atom_of_its_element": {"Ti 3d": 1.03, "Ni 3d": 0.6, "In 5s": 0.022, "In 5p": 0.17}}, "ground_state": {"method": "r²SCAN", "program": "our DFT code", "energy_above_hull_meV_per_atom": 47, "magnetic_order": "ferromagnetic", "kind_of_order_is_decided_in_this_method": false}, "notes_on_the_results": {"notes": ["Within 1.5 eV of the Fermi level the density of states, per eV and atom and averaged over about 0.1 eV, is highest (1.91) at +1.40 eV. Within 1.5 eV of the Fermi level it is lowest (0.29) at +0.30 eV.", "The remaining notes are on the crystal's structure and ground state.", "The magnetic order is undecided, since the lowest states are too close to rank with confidence. DFT often gives a metal weak moments that the real one lacks, so this one's may not be real."]}, "run_times": {"this_property": ["Our DFT code, r²SCAN single point with density of states (8 atoms, 432 k-points, 2,662-point k-mesh for the density of states, spin-polarised): 59 s on 16 vCPUs (AMD EPYC)."]}}